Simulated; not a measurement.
{"formula": "Na2AuAs", "space_group": "Cmcm", "property": "effective masses", "method": {"name": "r²SCAN without spin–orbit coupling or phonons, as the bare bands' conductivity masses, averaged over each edge's carriers at 300 K", "program": "The DFT code and BoltzTraP2 26.3.1", "known_error": "In our tests against HSE06 with spin–orbit coupling, r²SCAN's mean masses were 8% off for the electrons of 12 semiconductors and 13% off for the holes of nine, which were mostly too light."}, "notes": ["A carrier's mass is the harmonic mean over directions.", "The distance to the next band is the least at one k-point, among the states within 0.1 eV of the edge.", "Spin–orbit coupling on its heavy atoms can change the masses markedly.", "Coordinates of k are in the reciprocal axes of the conventional cell.", "The remaining notes are on the crystal's structure and ground state.", "With spin–orbit coupling a gap in r²SCAN is usually too narrow, so it needn't be nearer the real one than the gap without."], "structure": {"cell": {"a": 8.792, "b": 7.092, "c": 5.755}, "sites": [["Na", "8g", 0.1792, 0.3464, 0.25], ["Au", "4a", 0, 0, 0], ["As", "4c", 0, 0.71, 0.25]], "relaxed_in": "r²SCAN", "starting_structure": "a calculated one from the Materials Project"}, "values": {"electron_mass_mₑ": 0.19, "electron_masses_by_direction_mₑ": {"along c": 0.08, "along a": 0.47, "along b": 0.83}, "electron_density_of_states_mass_mₑ": 0.42, "effective_density_of_conduction_states_at_300_K_per_cm3": 6.9e+18, "conduction_bottom_at": "Γ", "distance_to_the_next_conduction_band_eV": 0.37, "hole_mass_mₑ": 0.33, "hole_masses_by_direction_mₑ": {"along c": 0.12, "along b": 1.3, "along a": 4.5}, "hole_density_of_states_mass_mₑ": 1.7, "effective_density_of_valence_states_at_300_K_per_cm3": 5.7e+19, "valence_top_at": "near k = (0, 0.57, 0)", "distance_to_the_next_valence_band_eV": 0.08}, "ground_state": {"method": "r²SCAN", "program": "dft", "energy_above_hull_meV_per_atom": 0, "magnetic_order": "none"}, "notes_on_the_results": {"notes": ["The remaining notes are on the crystal's structure and ground state.", "At its size, the gap in r²SCAN is typically 20 to 40% too narrow, by our tests, and can be under half the real one."]}, "run_times": {"this_property": ["r²SCAN single point with band energies, 2 runs (8 atoms, 144 k-points): 7 s (bands at 1 k-point) and 14 s (bands at 58 k-points) on 4 vCPUs (AMD EPYC).", "r²SCAN single point with band energies, 5 runs (8 atoms, 144 k-points): from 9 s (bands at 320 k-points) to 18 s (bands at 270 k-points) on 16 vCPUs (AMD EPYC), summing to 63 s.", "BoltzTraP2, band interpolation and Boltzmann transport (8 atoms, 4 bands, 790 irreducible k-points): 42 s on 4 vCPUs (AMD EPYC).", "Together these used 21 vCPU-minutes."]}}